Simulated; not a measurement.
{"property": "core-level binding energies and their shifts (XPS)", "surface": "amorphous SiO₂ with 4.1 OH per nm²", "species": "aniline (aniline), adsorbed whole. No atom of it is within bonding distance of the surface. It accepts 1 hydrogen bond.", "structure_from": "r²SCAN+rVV10 in our DFT code relaxed it, after a search with a learned potential. It's the lowest structure found in which the adsorbate stays whole, and its reactions, which may lead lower, weren't searched for. In that functional it lies at -1.13 eV from the clean slab and the free adsorbate.", "series": ["Core levels after adsorption of ammonia and the primary amines, RNH2, on amorphous SiO₂ with 4.1 OH per nm², changing the group R", "Core levels after adsorption of substituted benzenes on amorphous SiO₂ with 4.1 OH per nm², changing the substituent", "Core levels after adsorption of aniline on hydroxylated amorphous oxides, changing the oxide", "Core levels after adsorption of aniline on hydroxylated SiO₂, changing its form and face", "Core levels after adsorption of aniline on the metals, nitrides and oxides that meet in selective deposition, changing the surface", "Core levels after adsorption of aniline on amorphous SiO₂, changing how the surface is ended"], "slab": "The slab was cut from a glass that the learned potential PET-MAD-S 1.6 quenched from the melt, and that r²SCAN+rVV10 relaxed to zero stress. Its lower part is held, and the cut bonds there are capped with H or OH. That potential chose which silanols to condense, and annealed the top, and r²SCAN+rVV10 then chose among several forms. Here its cell has 60 O, 29 Si, 19 H, N and 6 C in all, on 1.45 nm², which makes 0.69 of the added species per nm². This is one patch of 1.5 nm² of one glass, whose sites differ from each other and from other patches'. It has strained small rings, and hollows about 5 Å deep. The clean face is metastable, as a rearranged form of a slab of 101 atoms lies about 1.6 eV lower in r²SCAN+rVV10.", "definition": "A binding energy is the energy that takes one electron out of that atom's core shell, with the other electrons relaxed and the nuclei held, as in the main line of an X-ray photoelectron spectrum (XPS). It counts from the clean face's vacuum level, with the substrate's own lines held where they are on the clean face, as spectra are aligned in practice. A measured spectrum counts from the sample's Fermi level, and so lies several eV lower, so it's the distances between the lines here, the substrate's included, that compare with one. A shift is this line less the other, so that a positive one is a higher binding energy. Its initial-state part is the change in the depth of the shell's Kohn–Sham level without a hole, and its final-state part is the rest, which is negative where the hole is better screened. Satellites, multiplets and vibrations are left out.", "method": "Plane-wave PAW DFT in VASP 6.6.1, in r²SCAN, HSE06 and PBEsol, all on that one structure, with a cutoff of 450 eV, real-space projectors, Gaussian smearing of 0.05 eV, the Γ point, and the Coulomb kernel cut off across the vacuum. The PAW files are O, Si_GW, H, N_GW and C. Each energy is the difference of two self-consistent total energies, with and without the hole (ΔSCF). The hole is spherical and has no spin, and the rest of the core is frozen. The runs have no spin. The electron leaves the slab. Our own classical correction turns the thin slab, with a hole in every cell, into a thick solid with one hole. It treats the hole as a charge in a layered dielectric (after Komsa and Pasquarello, Phys. Rev. Lett. 110, 095505, 2013), whose permittivity is the slab's own answer to a field in r²SCAN. With a hole the bands' fillings are held, with few or no empty bands, so VASP's warnings of too few bands and of their order are expected. The energy is minimised until a step gains under 3 meV, or for at most 16 steps (twice, if those still gain over 30), in PBEsol from the ground state's orbitals, and then in each other functional from the last one's. That aims at the state which grows out of the ground state, though where the hole pulls an empty level down, electrons can drift into it. Charges are Bader's, from critic2, and count the hole's own. They're only a rough guide to a shift, since a hole makes its atom's basin swell, and the border between two atoms of one element moves easily. So a species' gain of Bader electrons overstates what the hole draws from the slab, most of all where its atom is bonded to the surface. A bond here is a distance within about 0.4 Å of the sum of two covalent radii.", "scale": "The calculation gives only differences, so each functional is made to match one measured line of each element, which no shift depends on: N 1s at 405.52 eV in NH3 gas (as given by Jana and Herbert, 2023); C 1s at 290.84 eV in CH4 gas (as given by Wang and Chong, 2025); O 1s at 539.9 eV in H2O gas (as given by Ozaki et al., 2016); Si 2p3/2 at 107.1 eV in SiH4 gas (our estimate from the 107.3 eV that Ozaki et al., 2016 give for Si 2p, which we take for the doublet's centre).", "known_errors": "Our lab check was on OH, water and small molecules on oxides, half of them on TiO₂. r²SCAN missed 14 measured shifts between two lines of one element in one sample by 0.30 eV on average, or 11% of their mean size (HSE06 by 0.31 eV and PBEsol by 0.29 eV), and by 1.1 at most, and had the right sign in 14 of the 14 of 0.2 eV or more. It missed 4 distances between lines of unlike elements by 0.34 eV on average, or 0.16% (HSE06 by 0.26 eV and PBEsol by 0.53 eV), and by 0.5 at most. That met our own marks. It had no case like this one, with such a species on this sort of substrate, so these values' errors may be larger. On the molecules by which we chose the PAW files, r²SCAN's shifts differed on average from those of all-electron PySCF, whose whole core relaxes, by 0.04 eV for N (1%; 8 molecules; 0.02 eV in the final-state part alone), 0.05 eV for C (1%; 10 molecules; 0.03 eV in the final-state part alone), 0.03 eV for O (2%; 8 molecules; 0.05 eV in the final-state part alone) and 0.18 eV for Si (7%; 6 molecules; 0.11 eV in the final-state part alone). In tests on a few insulators and semiconductors, a line moved by 0.03 eV on average and 0.16 at most with the holes twice as far apart, at the same coverage (21 holes, in PBEsol); by 0.03 eV on average and 0.10 at most with a thicker slab (9 holes, in PBEsol); by 0.01 eV on average and 0.08 at most with a finer k-mesh (15 holes, in PBEsol); by 0.03 eV on average and 0.13 at most with a cutoff of 600 eV and exact projectors (9 holes, in r²SCAN). Between our thin slabs of one compound, the distance of the substrate's own lines from each other varies by up to about 0.4 eV (0.7 in SrTiO₃). No shift of a surface species from a free molecule was checked against measurements, and such a one also has the error of the face's vacuum level. The lines are for this coverage, and include the field of the species in the other cells. In three PBEsol tests outside metals, a quarter of the coverage moved a line by 0.14 to 0.37 eV, or 14 to 27% of the species' change to the vacuum level. A line also depends on its structure: bonds 0.02 Å shorter moved one molecule's Hf 4f by 0.22 eV.", "substrate": {"about": "Its own lines are of a hole on one atom near the clean slab's middle, which is only 5 Å under its outermost atoms, moved by their initial-state shifts to the mean of that element's atoms there.", "binding_energy_eV": {"Si 2p3/2": {"r²SCAN": 108.86, "HSE06": 108.91, "PBEsol": 108.59}, "O 1s": {"r²SCAN": 538.2, "HSE06": 538.17, "PBEsol": 538.16}}, "standard_deviation_of_those_atoms'_levels_in_r²SCAN_eV": {"Si": 0.18, "O": 0.16}, "electronic_permittivity_in_the_slab's_middle_in_r²SCAN": 2.3, "change_of_the_vacuum_level_from_the_clean_face's_in_r²SCAN_eV": 0.0}, "lines": [{"line": "N 1s", "atom": "N1", "which_is": "N in aniline (which has no bond to the surface), bonded to 2 H and C", "atoms_like_it_with_itself": 1, "bond_lengths_ang": {"H": [1.01, 1.01], "C": [1.41]}, "hydrogen_bonds": ["accepted from O, 1.75 Å from the H"], "height_over_the_clean_face's_outermost_heavy_atom_ang": -1.7, "binding_energy_eV": {"r²SCAN": 405.3, "HSE06": 405.3, "PBEsol": 405.28}, "shifts": [{"from": "free aniline's N bonded to 2 H and C", "eV": {"r²SCAN": 0.02, "HSE06": 0.02, "PBEsol": -0.03}, "initial-state_part_in_r²SCAN_eV": 0.95, "final-state_part_in_r²SCAN_eV": -0.93}], "in_r²SCAN": {"bader_charge_without_and_with_the_hole_e": [-1.27, -1.26], "species'_gain_of_bader_electrons_with_the_hole": 0.11, "correction_for_the_hole's_images_already_included_eV": 2.21}}, {"line": "C 1s", "atom": "C2", "which_is": "C in aniline (which has no bond to the surface), bonded to 2 C and N", "atoms_like_it_with_itself": 1, "bond_lengths_ang": {"C": [1.39, 1.39], "N": [1.41]}, "height_over_the_clean_face's_outermost_heavy_atom_ang": -1.0, "binding_energy_eV": {"r²SCAN": 291.22, "HSE06": 291.27, "PBEsol": 291.24}, "shifts": [{"from": "free aniline's C bonded to N and 2 C", "eV": {"r²SCAN": -0.11, "HSE06": -0.14, "PBEsol": -0.16}, "initial-state_part_in_r²SCAN_eV": 0.71, "final-state_part_in_r²SCAN_eV": -0.82}], "in_r²SCAN": {"bader_charge_without_and_with_the_hole_e": [0.24, -0.85], "species'_gain_of_bader_electrons_with_the_hole": 0.08, "correction_for_the_hole's_images_already_included_eV": 2.28}}, {"line": "C 1s", "atom": "C3", "which_is": "C in aniline (which has no bond to the surface), bonded to H and 2 C", "atoms_like_it_with_itself": 5, "bond_lengths_ang": {"H": [1.08], "C": [1.39, 1.39]}, "height_over_the_clean_face's_outermost_heavy_atom_ang": -0.6, "binding_energy_eV": {"r²SCAN": 289.98, "HSE06": 290.04, "PBEsol": 289.99}, "shifts": [{"from": "free aniline's C bonded to H and 2 C (the one at 290.07 eV in r²SCAN, 1.39 and 1.39 Å from its heavy neighbours)", "eV": {"r²SCAN": -0.1, "HSE06": -0.11, "PBEsol": -0.15}, "initial-state_part_in_r²SCAN_eV": 0.66, "final-state_part_in_r²SCAN_eV": -0.76}], "in_r²SCAN": {"bader_charge_without_and_with_the_hole_e": [0.05, -1.24], "species'_gain_of_bader_electrons_with_the_hole": 0.07, "range_of_the_like_atoms'_initial-state_shifts_from_this_one_eV": [-0.07, 0.15], "correction_for_the_hole's_images_already_included_eV": 2.29}}], "agreement_of_the_functionals": {"shifts_whose_sign_they_agree_on": 1, "shifts_whose_sign_they_disagree_on": 0, "other_shifts_within_0.1_eV_of_zero_in_one_or_more": 2, "their_mean_span": "0.05 eV, where the shifts are nearly zero"}, "structure": {"about": "In Å, with z along the outward normal. The atoms with lines are numbered, and the rest of the species and the slab's nearest atoms follow.", "cell_ang": [[12.048, 0.0, 0.0], [-0.184, 12.041, 0.0], [0.0, 0.0, 22.0]], "atoms": ["N1 0.00 0.00 0.00", "C2 -0.87 -0.85 0.72", "C3 -1.81 -3.04 1.11", "C -1.59 -0.36 1.80", "C -2.41 -1.21 2.54", "C -2.53 -2.55 2.19", "C -0.98 -2.20 0.38", "H 0.10 -0.28 -0.97", "H -0.32 0.96 0.01", "H -1.50 0.69 2.08", "H -2.94 -0.82 3.40", "H -3.17 -3.21 2.76", "H -1.88 -4.08 0.83", "H -0.41 -2.59 -0.46", "H 1.61 -0.07 0.67", "H -4.34 -0.88 1.49", "O -0.47 -10.80 -2.93", "O -2.68 -10.64 -0.80", "O 2.53 -0.22 1.03", "O 2.26 -2.97 -1.04", "O -1.87 -6.23 -1.25", "O -0.60 -8.59 -1.62", "O 1.80 -9.91 -1.98", "O 1.39 -4.97 0.39", "Si 0.38 -9.43 -2.59", "O -5.25 -0.62 1.28", "O 3.40 -11.94 -1.50", "H 6.01 -4.47 2.06", "O -3.10 -1.20 -1.88", "O -2.83 -3.87 -2.29", "Si 2.54 -3.83 0.35", "O 6.36 -4.97 1.32", "O -2.33 -8.35 0.37", "H 2.46 -1.96 1.57", "O -0.06 -7.08 0.44", "O 2.40 -2.92 1.65", "Si 3.08 -10.77 -2.54"]}, "run_times": ["the ground state of a slab in VASP, in PBEsol and then r²SCAN and then HSE06, with its answer to a field (115 atoms): 2,094 s on 16 vCPUs (Intel Xeon).", "a core hole of a slab in VASP, in PBEsol and then r²SCAN and then HSE06, 3 runs (115 atoms): 528 to 763 s each on 16 vCPUs (AMD EPYC, Intel Xeon)."]}